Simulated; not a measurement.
{"material": "amorphous Hf₈₅Al₁₅ oxynitride with 35% N", "family": "amorphous high-κ oxides", "design": {"base": "Hf", "second": "Al", "second_percent": 15, "third": null, "third_percent": 0, "fourth": null, "fourth_percent": 0, "nitrogen": 35}, "nominal_atomic_percent": {"Al": 5.69, "Hf": 32.22, "N": 21.73, "O": 40.36}, "method": "One cell of this glass, which learned potentials quenched from the melt and DFT then relaxed. One cell's values scatter about the glass's. Springs kept the hot anions from pairing. So fast a quench leaves more disorder than a real glass has, and the composition may really crystallise or unmix. VASP then calculated the cells in r²SCAN+rVV10 at one k-point, without spin. A cell counts as relaxed if no force is over 0.15 eV/Å. A learned potential proposes how the ions follow a strain or a field, and directions in which it slides are pinned. That can leave one cell's modulus a fifth too high. The moduli are Voigt's averages, an upper bound. Neighbours are counted within 1.32 times the cation's usual distance to its three nearest anions, and their means are over the cations. The mean bond length averages each kind of bond's median. The formation energy is from the elements' crystals and molecules, whose runs had their own cutoff and k-meshes, with no correction. The electrons' responses are plain r²SCAN's. The spectrum is of independent electrons on a finer mesh, with the empty bands raised by HSE06's shift. Tauc's line is fitted where α is 30,000 to 200,000 per cm, and no gap is given where it ends well below the cells' lowest transitions. The index is at 633 nm, from ε∞ in a finite field, with that spectrum's dispersion.", "check_against_measurements": {"summary": "Against measurements on dense films and bulk glasses of oxides and oxynitrides, this method's mean error, and its root-mean-square error in a change, were: density 1% low and 5% (45 cases); Young's modulus 18% low and 21% (29 cases); index 1% high and 3% (34 cases); dielectric constant κ 3% low and 37% (76 cases); Tauc gap 13% low and 23% (31 cases, and 1 with no value). Over amorphous materials of all sorts, they were 1% high and 2% for 50 bond lengths, and 1% high and 13% for 53 coordination numbers. No formation energy or thermal conductivity was compared.", "properties": {"density": {"bar": "met", "least_change_taken_as_resolved": "12%"}, "Young's modulus": {"bar": "missed, with an error in a change of 21% (23% among films), against a bar of 11% and 64% for predicting no change", "least_change_taken_as_resolved": "26%"}, "refractive index": {"bar": "missed, with an error in a change of 4.1% among films, against a bar of 3.5% and 19% for predicting no change", "least_change_taken_as_resolved": "7%"}, "dielectric constant κ": {"bar": "missed, with an error in a change of 37% (45% among films), against a bar of 15% and 90% for predicting no change", "least_change_taken_as_resolved": "57%"}, "Tauc gap": {"bar": "missed, with an error in a change of 23%, against a bar of 9% and 39% for predicting no change", "least_change_taken_as_resolved": "26%"}, "mean bond length": {"bar": "missed, with an error in a change of 2.7% among films, against a bar of 2% and 22% for predicting no change", "least_change_taken_as_resolved": "4%"}, "mean coordination number": {"bar": "missed, with an error in a change of 13% (15% among films), against a bar of 10% and 69% for predicting no change", "least_change_taken_as_resolved": "17%"}}}, "atoms_in_the_cell": {"Al": 6, "Hf": 32, "N": 22, "O": 40}, "density_g_per_cm3": 9.224, "youngs_modulus_gpa": 162.015, "mean_coordination": 5.895, "mean_bond_length_angstrom": 2.106, "formation_energy_ev_per_atom": -2.891, "static_dielectric_constant": 21.639, "refractive_index": 2.333, "tauc_gap_ev": 3.249, "bulk_modulus_gpa": 150.839, "shear_modulus_gpa": 61.324, "electronic_dielectric_constant": 5.156, "hse06_gap_between_levels_at_gamma_ev": 3.387, "failures": [], "structure_from_the_learned_potential": {"cubic_cell_side_angstrom": 10.7, "positions_angstrom": {"Al": [[5.9, 9.073, 5.988], [10.376, 0.576, 8.791], [0.82, 0.701, 0.968], [0.37, 7.37, 4.842], [6.376, 0.409, 8.454], [3.563, 7.796, 4.567]], "Hf": [[6.971, 4.407, 0.511], [4.898, 4.744, 8.479], [4.973, 1.728, 10.563], [8.048, 1.095, 5.535], [4.327, 5.011, 2.065], [10.019, 3.156, 0.607], [4.865, 9.694, 1.508], [4.248, 4.927, 5.254], [7.878, 3.722, 3.562], [0.824, 1.207, 6.241], [2.092, 7.021, 7.722], [6.66, 6.541, 3.804], [2.688, 10.604, 8.74], [3.093, 10.646, 4.545], [4.966, 2.166, 3.161], [1.885, 8.425, 2.177], [9.976, 8.729, 0.138], [4.573, 7.394, 9.919], [4.6, 1.868, 6.848], [7.552, 8.268, 8.887], [2.002, 3.745, 8.596], [8.22, 2.716, 8.493], [7.575, 5.837, 6.608], [8.218, 9.381, 3.627], [7.87, 0.686, 1.251], [7.202, 7.576, 1.067], [10.282, 4.241, 5.77], [1.726, 3.119, 3.159], [9.877, 9.076, 7.128], [1.69, 6.091, 0.126], [9.674, 5.743, 8.955], [9.846, 6.048, 2.72]], "N": [[8.331, 5.459, 4.77], [1.031, 2.905, 5.108], [4.573, 0.815, 8.593], [3.132, 5.829, 9.092], [8.656, 7.194, 10.282], [5.515, 6.029, 0.573], [5.197, 3.325, 1.338], [8.744, 7.272, 7.53], [5.951, 8.749, 10.538], [6.994, 1.188, 10.03], [3.583, 9.24, 3.052], [8.733, 4.356, 10.157], [6.74, 1.685, 7.117], [8.516, 9.339, 1.383], [9.176, 9.675, 9.043], [5.759, 0.714, 1.837], [6.485, 8.326, 2.841], [8.864, 4.434, 7.441], [9.575, 1.322, 7.1], [7.88, 5.756, 2.11], [0.357, 7.075, 1.364], [3.554, 3.818, 3.753]], "O": [[6.453, 7.405, 5.653], [9.817, 1.17, 1.096], [0.626, 7.159, 9.262], [1.496, 1.894, 8.257], [9.058, 2.837, 4.886], [3.65, 0.055, 0.171], [4.461, 6.498, 3.762], [6.762, 10.159, 4.962], [9.113, 9.841, 5.514], [6.684, 2.307, 4.234], [0.684, 9.834, 1.713], [3.155, 8.592, 8.581], [10.384, 4.105, 2.469], [3.732, 3.272, 9.559], [0.689, 4.462, 10.056], [3.599, 3.735, 7.0], [5.93, 4.639, 3.707], [5.921, 6.632, 8.501], [0.96, 0.007, 10.046], [1.15, 10.588, 4.784], [5.807, 4.714, 6.582], [3.237, 6.525, 6.031], [1.857, 7.693, 4.045], [0.637, 7.805, 6.473], [0.805, 10.179, 7.672], [1.291, 2.36, 1.224], [2.403, 4.936, 1.613], [3.049, 7.679, 0.661], [0.288, 5.663, 4.5], [9.721, 7.871, 3.823], [8.034, 2.929, 1.633], [8.408, 0.587, 3.318], [6.426, 9.504, 7.642], [9.835, 2.09, 9.534], [2.927, 1.4, 3.073], [0.882, 5.085, 7.407], [6.342, 3.723, 9.32], [4.172, 9.063, 5.628], [4.625, 1.209, 4.99], [2.885, 0.604, 6.645]]}}, "structure_relaxed_by_dft": {"cubic_cell_side_angstrom": 10.709, "positions_angstrom": {"Al": [[5.921, 9.075, 5.99], [10.373, 0.583, 8.773], [0.821, 0.692, 0.946], [0.395, 7.343, 4.856], [6.365, 0.43, 8.442], [3.576, 7.806, 4.57]], "Hf": [[6.977, 4.439, 0.516], [4.89, 4.741, 8.48], [4.987, 1.746, 10.554], [8.034, 1.117, 5.527], [4.316, 5.038, 2.066], [10.015, 3.148, 0.614], [4.82, 9.728, 1.47], [4.239, 4.939, 5.259], [7.911, 3.717, 3.542], [0.813, 1.196, 6.219], [2.092, 7.01, 7.732], [6.667, 6.54, 3.826], [2.674, 10.601, 8.739], [3.113, 10.673, 4.54], [4.989, 2.185, 3.151], [1.885, 8.413, 2.2], [10.003, 8.759, 0.132], [4.564, 7.398, 9.936], [4.578, 1.872, 6.842], [7.545, 8.287, 8.901], [1.986, 3.723, 8.615], [8.242, 2.715, 8.491], [7.581, 5.82, 6.628], [8.268, 9.404, 3.642], [7.87, 0.681, 1.24], [7.207, 7.602, 1.084], [10.291, 4.234, 5.791], [1.736, 3.126, 3.157], [9.881, 9.04, 7.136], [1.687, 6.079, 0.141], [9.691, 5.75, 8.988], [9.855, 6.05, 2.736]], "N": [[8.363, 5.455, 4.786], [1.061, 2.912, 5.122], [4.559, 0.821, 8.59], [3.13, 5.819, 9.12], [8.668, 7.211, 10.314], [5.534, 6.069, 0.615], [5.211, 3.354, 1.328], [8.732, 7.268, 7.567], [5.943, 8.772, 10.547], [7.004, 1.205, 10.016], [3.594, 9.237, 3.048], [8.744, 4.36, 10.171], [6.727, 1.709, 7.108], [8.535, 9.35, 1.399], [9.176, 9.681, 9.036], [5.736, 0.74, 1.788], [6.537, 8.33, 2.889], [8.882, 4.448, 7.467], [9.575, 1.403, 7.108], [7.888, 5.753, 2.124], [0.359, 7.079, 1.373], [3.564, 3.83, 3.746]], "O": [[6.468, 7.401, 5.681], [9.82, 1.143, 1.065], [0.638, 7.158, 9.288], [1.5, 1.864, 8.252], [9.077, 2.84, 4.88], [3.608, 0.063, 0.136], [4.479, 6.506, 3.781], [6.797, 10.165, 4.976], [9.145, 9.898, 5.548], [6.707, 2.304, 4.218], [0.707, 9.831, 1.687], [3.132, 8.589, 8.593], [10.357, 4.094, 2.496], [3.724, 3.267, 9.566], [0.677, 4.457, 10.077], [3.59, 3.739, 7.016], [5.937, 4.631, 3.689], [5.906, 6.623, 8.533], [0.931, 10.696, 10.031], [1.159, 10.605, 4.742], [5.797, 4.722, 6.579], [3.236, 6.542, 6.046], [1.876, 7.679, 4.066], [0.62, 7.773, 6.492], [0.781, 10.184, 7.652], [1.276, 2.352, 1.229], [2.38, 4.909, 1.632], [3.059, 7.641, 0.694], [0.304, 5.641, 4.513], [9.75, 7.871, 3.852], [8.038, 2.923, 1.608], [8.404, 0.608, 3.309], [6.426, 9.525, 7.649], [9.868, 2.102, 9.538], [2.954, 1.415, 3.06], [0.889, 5.079, 7.428], [6.337, 3.741, 9.335], [4.195, 9.079, 5.614], [4.637, 1.232, 4.979], [2.886, 0.59, 6.628]]}}, "run_times": ["melt and quench on the learned potential PET-MAD-S 1.6 (with VASP's single points, to correct its pressure), 6 runs (98 to 103 atoms): 5,879 to 8,715 s each on 4 vCPUs (AMD EPYC).", "r²SCAN+rVV10 relaxation in VASP, 6 runs (98 to 103 atoms): 468 to 724 s each on 16 vCPUs (AMD EPYC).", "r²SCAN response to a field in VASP, 4 runs (98 to 103 atoms): 779 to 2,021 s each on 16 vCPUs (AMD EPYC, Intel Xeon).", "r²SCAN+rVV10 force constants in VASP, 4 runs (98 to 103 atoms): 661 to 1,135 s each on 16 vCPUs (AMD EPYC).", "r²SCAN+rVV10 elastic constants in VASP, 6 runs (98 to 103 atoms): 848 to 2,129 s each on 16 vCPUs (AMD EPYC, Intel Xeon).", "HSE06 levels in VASP, 4 runs (98 to 103 atoms): 196 to 265 s each on 16 vCPUs (AMD EPYC, Intel Xeon).", "r²SCAN optical spectrum in VASP, 4 runs (98 to 103 atoms): 511 to 925 s each on 16 vCPUs (AMD EPYC, Intel Xeon)."]}